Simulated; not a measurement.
{"formula": "Cu3TaSe4", "space_group": "P-43m", "property": "large polarons", "method": {"name": "r²SCAN, by Fröhlich's model and Feynman's solution of it, from the band masses, the Born charges and the vibrations at Γ", "program": "dft", "known_error": "In our tests on six simple semiconductors and halides, the electrons' coupling lay within 20% of the value that follows from measurements in five (listed by Devreese, arXiv:cond-mat/0004497) and was half of it in CuCl (whose measured phonon we took from memory), and holes, edges of d or f bands and compounds of Pb, Bi or Po weren't tested."}, "notes": ["Spin–orbit coupling is left out. Where the edge is made of the p, d or f levels of Ta or Se, it can change a mass severalfold, and the other values change with the mass.", "Masses are in electron masses, at the polar phonons' energy from each band edge, and α is the Fröhlich coupling. The model leaves out short-range forces, which can trap a carrier whatever its α.", "The remaining notes are on the crystal's structure and ground state.", "r²SCAN puts Cu's and Ag's filled d levels too high, so such a compound's gap is typically 0.6 to 1.1 eV too narrow, and can close."], "values": {"electron_frohlich_coupling": 0.129, "electron_polaron_binding_meV": 4.1, "electron_polaron_mass_m_e": 1.1, "hole_frohlich_coupling": 0.104, "hole_polaron_binding_meV": 3.3, "hole_polaron_mass_m_e": 0.79, "mean_longitudinal_polar_phonon_meV": 32}, "structure": {"cell": {"a": 5.668}, "sites": [["Cu", "3c", 0, 0.5, 0.5], ["Ta", "1b", 0.5, 0.5, 0.5], ["Se", "4e", 0.2512, 0.2512, 0.2512]], "relaxed_in": "r²SCAN", "starting_structure": "a calculated one from the Materials Project"}, "ground_state": {"method": "r²SCAN", "program": "dft", "energy_above_hull_meV_per_atom": 0, "magnetic_order": "none"}, "notes_on_the_results": {"notes": ["ε∞ is 6.57 and ε₀ is 6.83, and 1/ε∞ − 1/ε₀, as a mean over directions, is 0.00571. The longitudinal polar modes that screen most lie between 23 and 35 meV.", "Electrons, at X: the conductivity mass is 1.1, and α uses ⟨√m⟩² = 1.2. Summed over the polar modes, α is 0.13, and with a mean phonon of 32 meV the length √(ħ/2mω) is 10.1 Å. The polaron is bound by 4.1 meV, and its mass is 1.1. With the band's anisotropy, the coupling is taken to add to the polaron's mass as α = 0.14 would in a round band. By direction and band, the masses run from about 0.80 to 3.0 or more, so one mass stands for them only roughly.", "Holes, at R: the conductivity mass is 0.78, and α uses ⟨√m⟩² = 0.76, over 3 bands. Summed over the polar modes, α is 0.10, and with a mean phonon of 32 meV the length √(ħ/2mω) is 12.6 Å. The polaron is bound by 3.3 meV, and its mass is 0.79. By direction and band, the masses run from about 0.48 to 2.3 or more, so one mass stands for them only roughly."]}, "run_times": {"this_property": ["r²SCAN DFPT Γ-point phonons, permittivity and Born charges with their ground state (8 atoms, 5×5×5 k-mesh, 8×8×8 k-mesh for the field's response in a reduced basis): 2.4 min on 16 vCPUs (AMD EPYC).", "r²SCAN single point with band energies, 2 runs (8 atoms, 54 k-points): 22 s (bands at 49 k-points) and 23 s (bands at 56 k-points) on 4 vCPUs (AMD EPYC).", "Together these used 42 vCPU-minutes."]}}